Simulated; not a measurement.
{"formula": "K2TlGaF6", "space_group": "R-3", "property": "band gap", "method": {"name": "HSE06, without phonons or spin–orbit coupling, but for the values that name the coupling", "program": "dft", "known_error": "In our tests on ten halides of Tl or Pb, HSE06 without spin–orbit coupling missed the measured gap by 0.3 eV on average, either way."}, "notes": ["The change that spin–orbit coupling makes to the gap is from HSE06 made self-consistent with it.", "In our tests on five halides of Tl or Pb, HSE06's gap with the coupling was 0.4 to 1.0 eV narrower than the measured one.", "Coordinates of k are in the reciprocal axes of the conventional cell."], "values": {"band_gap_eV": 5.89, "gap_type": "indirect", "valence_top_at": "zone-boundary point k = (0, 0.5, 1)", "conduction_bottom_at": "zone-boundary point k = (0, 0, 1.5)", "least_direct_gap_eV": 6.18, "least_direct_gap_at": "zone-boundary point k = (0, 0, 1.5)", "band_gap_with_spin_orbit_eV": 5.68, "least_direct_gap_with_spin_orbit_eV": 5.96}, "structure": {"cell": {"a": 6.395, "c": 14.546}, "sites": [["K", "6c", 0, 0, 0.2634], ["Tl", "3a", 0, 0, 0], ["Ga", "3b", 0, 0, 0.5], ["F", "18f", 0.0323, 0.2569, 0.5759]], "relaxed_in": "r²SCAN", "starting_structure": "a calculated one from the Alexandria database"}, "ground_state": {"method": "r²SCAN", "program": "dft", "energy_above_hull_meV_per_atom": 25, "band_gap_eV": 5.12, "band_gap_with_spin_orbit_eV": 4.89, "magnetic_order": "none"}, "run_times": {"this_property": ["HSE06 single point with band energies, 3 runs (10 atoms, 3×3×3 k-mesh): from 6 s (bands at 2 k-points) to 14 s (bands at 4 k-points) on 16 vCPUs (Intel Xeon), summing to 32 s.", "HSE06+SOC single point with band energies (10 atoms, 3×3×3 k-mesh, bands at 2 k-points): 2.3 min on 16 vCPUs (Intel Xeon).", "Together these used 46 vCPU-minutes."]}}